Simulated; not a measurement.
{"series": "AlN with n B on cation sites, in a cell of 48 formula units, with the dopants in quasi-random arrangement 4, stress-free", "what_changes": "the number n", "about": "These values are gathered from the members' own records, and the series may have further members that aren't given here. A pair of members is compared in the methods that have both. The methods disagree on it if two put it in opposite orders, each by more than any stated margin, and it's otherwise too close to tell if one is within that margin. Signs are counted likewise. A percentage is null where the mean size is within the margin. Agreement between methods doesn't show that they're right.", "quantities": [{"quantity": "the rock salt phase's energy over the wurtzite phase's, in meV per formula unit", "methods_and_checks": ["DFT, from structures that the learned potential PET-MAD proposed. Each semilocal functional has its own relaxations, and any other method is a single point on those of r²SCAN+rVV10. Rock salt's cations are always quasi-random. The nearest checks against measurements follow, for r²SCAN+rVV10. The dopant's share past which rock salt is lower than wurtzite, against where it first appears in films: 33% off on 4 values (mark 25%). This missed our marks. It's 49% against 35 to 40% in AlScN, 37% against 58% in ZnMgO, and 19% against 30% in AlCrN."], "members": [{"member": "n = 0 (Al48N48)", "r²SCAN+rVV10": 300.9, "r²SCAN": 342.2, "PBEsol": 208.7, "LDA": 194.0, "HSE06": 290.4, "RPA@r²SCAN": 313.4}, {"member": "n = 4 (Al44B4N48)", "r²SCAN+rVV10": 365.8, "r²SCAN": 399.2, "PBEsol": 287.0, "LDA": 279.6, "HSE06": 358.9}, {"member": "n = 8 (Al40B8N48)", "r²SCAN+rVV10": 413.4, "r²SCAN": 435.3, "PBEsol": 352.3, "LDA": 353.9, "HSE06": 409.4}, {"member": "n = 12 (Al36B12N48)", "note": "No value, as the rock salt phase distorted past our own limit of 0.40 Å rms."}], "agreement": {"margin": 2.0, "all methods": {"on_each_member's_sign": {"agree": 3, "disagree": 0}, "on_each_pair's_order": {"agree": 3, "disagree": 0}}, "r²SCAN against r²SCAN+rVV10": {"on_each_member's_sign": {"agree": 3, "disagree": 0}, "on_each_pair's_order": {"agree": 3, "disagree": 0}, "mean_difference": 32.2, "mean_absolute_difference_as_percent_of_the_mean_size": 8.9, "mean_absolute_difference_in_changes_between_members_as_percent_of_their_mean_size": 17.2}, "PBEsol against r²SCAN+rVV10": {"on_each_member's_sign": {"agree": 3, "disagree": 0}, "on_each_pair's_order": {"agree": 3, "disagree": 0}, "mean_difference": -77.4, "mean_absolute_difference_as_percent_of_the_mean_size": 21.5, "mean_absolute_difference_in_changes_between_members_as_percent_of_their_mean_size": 27.6}, "LDA against r²SCAN+rVV10": {"on_each_member's_sign": {"agree": 3, "disagree": 0}, "on_each_pair's_order": {"agree": 3, "disagree": 0}, "mean_difference": -84.2, "mean_absolute_difference_as_percent_of_the_mean_size": 23.4, "mean_absolute_difference_in_changes_between_members_as_percent_of_their_mean_size": 42.1}, "HSE06 against r²SCAN+rVV10": {"on_each_member's_sign": {"agree": 3, "disagree": 0}, "on_each_pair's_order": {"agree": 3, "disagree": 0}, "mean_difference": -7.13, "mean_absolute_difference_as_percent_of_the_mean_size": 2.0, "mean_absolute_difference_in_changes_between_members_as_percent_of_their_mean_size": 5.8}}}, {"quantity": "the wurtzite phase's gap, in eV", "methods_and_checks": ["DFT, from structures that the learned potential PET-MAD proposed. Each semilocal functional has its own relaxations, and any other method is a single point on those of r²SCAN+rVV10. The gap counts a defect's level. The nearest checks against measurements follow. The HSE06 gap, against AlScN, AlBN, AlYN and ZnMgO films: 12% off on 13 values (mark 10%); the changes are 39% off; 7 of 8 go the right way. This missed our marks."], "members": [{"member": "n = 0 (Al48N48)", "r²SCAN+rVV10": 4.89, "r²SCAN": 4.9, "PBEsol": 4.11, "LDA": 4.42, "HSE06": 5.63, "G₀W₀@r²SCAN": 6.42}, {"member": "n = 4 (Al44B4N48)", "r²SCAN+rVV10": 4.95, "r²SCAN": 4.96, "PBEsol": 4.18, "LDA": 4.47, "HSE06": 5.7}, {"member": "n = 8 (Al40B8N48)", "r²SCAN+rVV10": 5.07, "r²SCAN": 5.08, "PBEsol": 4.3, "LDA": 4.59, "HSE06": 5.85}, {"member": "n = 12 (Al36B12N48)", "r²SCAN+rVV10": 4.6, "r²SCAN": 4.57, "PBEsol": 3.99, "LDA": 4.07, "HSE06": 5.34}], "agreement": {"margin": 0.03, "all methods": {"on_each_member's_sign": {"agree": 4, "disagree": 0}, "on_each_pair's_order": {"agree": 6, "disagree": 0}}, "r²SCAN against r²SCAN+rVV10": {"on_each_member's_sign": {"agree": 4, "disagree": 0}, "on_each_pair's_order": {"agree": 6, "disagree": 0}, "mean_difference": 0.0, "mean_absolute_difference_as_percent_of_the_mean_size": 0.3, "mean_absolute_difference_in_changes_between_members_as_percent_of_their_mean_size": 8.2}, "PBEsol against r²SCAN+rVV10": {"on_each_member's_sign": {"agree": 4, "disagree": 0}, "on_each_pair's_order": {"agree": 6, "disagree": 0}, "mean_difference": -0.732, "mean_absolute_difference_as_percent_of_the_mean_size": 15.0, "mean_absolute_difference_in_changes_between_members_as_percent_of_their_mean_size": 34.7}, "LDA against r²SCAN+rVV10": {"on_each_member's_sign": {"agree": 4, "disagree": 0}, "on_each_pair's_order": {"agree": 6, "disagree": 0}, "mean_difference": -0.49, "mean_absolute_difference_as_percent_of_the_mean_size": 10.0, "mean_absolute_difference_in_changes_between_members_as_percent_of_their_mean_size": 12.2}, "HSE06 against r²SCAN+rVV10": {"on_each_member's_sign": {"agree": 4, "disagree": 0}, "on_each_pair's_order": {"agree": 6, "disagree": 0}, "mean_difference": 0.752, "mean_absolute_difference_as_percent_of_the_mean_size": 15.4, "mean_absolute_difference_in_changes_between_members_as_percent_of_their_mean_size": 8.8}}}, {"quantity": "the barrier to uniform reversal by the layered hexagonal structure, in meV per formula unit", "methods_and_checks": ["DFT, from structures that the learned potential PET-MAD proposed. Each semilocal functional has its own relaxations, and any other method is a single point on those of r²SCAN+rVV10. A barrier is its top over the starting state, so it leaves out the larger climb from any lower structure on the way. Barriers have no measured values. The nearest checks against measurements follow, for r²SCAN+rVV10. The steepest slope of a uniform reversal's energy against its polarisation, in stress-free cells, against alloy films' coercive fields: 4.0 times as large on 9 values (mark 50%). This missed our marks. In clamped AlScN it's 6 times. Films switch by nuclei and moving walls. That slope's relative changes, against those of coercive fields: the changes are 39% off; 12 of 14 go the right way. This met our marks."], "members": [{"member": "n = 0 (Al48N48)", "r²SCAN+rVV10": 226.2, "r²SCAN": 234.8, "PBEsol": 194.5, "LDA": 194.1, "HSE06": 223.6, "RPA@r²SCAN": 243.0}, {"member": "n = 4 (Al44B4N48)", "r²SCAN+rVV10": 278.7, "r²SCAN": 285.7, "PBEsol": 250.5, "LDA": 252.6, "HSE06": 278.8}, {"member": "n = 8 (Al40B8N48)", "r²SCAN+rVV10": 293.8, "r²SCAN": 296.2, "PBEsol": 275.4, "LDA": 282.8, "HSE06": 295.5}, {"member": "n = 12 (Al36B12N48)", "r²SCAN+rVV10": 309.3, "r²SCAN": 307.7, "PBEsol": 296.4, "LDA": 304.7, "HSE06": 312.8}], "agreement": {"margin": 2.0, "all methods": {"on_each_member's_sign": {"agree": 4, "disagree": 0}, "on_each_pair's_order": {"agree": 6, "disagree": 0}}, "r²SCAN against r²SCAN+rVV10": {"on_each_member's_sign": {"agree": 4, "disagree": 0}, "on_each_pair's_order": {"agree": 6, "disagree": 0}, "mean_difference": 4.1, "mean_absolute_difference_as_percent_of_the_mean_size": 1.8, "mean_absolute_difference_in_changes_between_members_as_percent_of_their_mean_size": 13.3}, "PBEsol against r²SCAN+rVV10": {"on_each_member's_sign": {"agree": 4, "disagree": 0}, "on_each_pair's_order": {"agree": 6, "disagree": 0}, "mean_difference": -22.8, "mean_absolute_difference_as_percent_of_the_mean_size": 8.2, "mean_absolute_difference_in_changes_between_members_as_percent_of_their_mean_size": 25.0}, "LDA against r²SCAN+rVV10": {"on_each_member's_sign": {"agree": 4, "disagree": 0}, "on_each_pair's_order": {"agree": 6, "disagree": 0}, "mean_difference": -18.5, "mean_absolute_difference_as_percent_of_the_mean_size": 6.7, "mean_absolute_difference_in_changes_between_members_as_percent_of_their_mean_size": 36.9}, "HSE06 against r²SCAN+rVV10": {"on_each_member's_sign": {"agree": 4, "disagree": 0}, "on_each_pair's_order": {"agree": 6, "disagree": 0}, "mean_difference": 0.675, "mean_absolute_difference_as_percent_of_the_mean_size": 0.7, "mean_absolute_difference_in_changes_between_members_as_percent_of_their_mean_size": 7.5}}}, {"quantity": "the barrier on the lowest free path found, in meV per formula unit", "methods_and_checks": ["DFT, from structures that the learned potential PET-MAD proposed. Each semilocal functional has its own relaxations, and any other method is a single point on those of r²SCAN+rVV10. A barrier is its top over the starting state, so it leaves out the larger climb from any lower structure on the way. On a free path the rows of atoms needn't reverse in step, so its barrier depends on the cell's size. The main method is r²SCAN+rVV10. The other methods have only the saddle that is highest in the main one. Barriers have no measured values. The nearest checks against measurements follow, for r²SCAN+rVV10. The steepest slope of a uniform reversal's energy against its polarisation, in stress-free cells, against alloy films' coercive fields: 4.0 times as large on 9 values (mark 50%). This missed our marks. In clamped AlScN it's 6 times. Films switch by nuclei and moving walls. That slope's relative changes, against those of coercive fields: the changes are 39% off; 12 of 14 go the right way. This met our marks."], "members": [{"member": "n = 0 (Al48N48)", "r²SCAN+rVV10": 95.0, "r²SCAN": 91.4, "PBEsol": 92.5, "LDA": 96.0, "HSE06": 92.0}, {"member": "n = 4 (Al44B4N48)", "r²SCAN+rVV10": 82.1, "r²SCAN": 78.7, "PBEsol": 79.7, "LDA": 83.1, "HSE06": 79.0}, {"member": "n = 8 (Al40B8N48)", "r²SCAN+rVV10": 76.8, "r²SCAN": 72.2, "PBEsol": 76.6, "LDA": 81.0, "HSE06": 73.1}, {"member": "n = 12 (Al36B12N48)", "r²SCAN+rVV10": 78.9, "r²SCAN": 74.2, "PBEsol": 78.3, "LDA": 82.7, "HSE06": 75.3}], "agreement": {"margin": 2.0, "all methods": {"on_each_member's_sign": {"agree": 4, "disagree": 0}, "on_each_pair's_order": {"agree": 4, "disagree": 0, "too_close_to_tell": 2}}, "r²SCAN against r²SCAN+rVV10": {"on_each_member's_sign": {"agree": 4, "disagree": 0}, "on_each_pair's_order": {"agree": 5, "disagree": 0, "too_close_to_tell": 1}, "mean_difference": -4.07, "mean_absolute_difference_as_percent_of_the_mean_size": 4.9, "mean_absolute_difference_in_changes_between_members_as_percent_of_their_mean_size": 8.5}, "PBEsol against r²SCAN+rVV10": {"on_each_member's_sign": {"agree": 4, "disagree": 0}, "on_each_pair's_order": {"agree": 4, "disagree": 0, "too_close_to_tell": 2}, "mean_difference": -1.43, "mean_absolute_difference_as_percent_of_the_mean_size": 1.7, "mean_absolute_difference_in_changes_between_members_as_percent_of_their_mean_size": 15.1}, "LDA against r²SCAN+rVV10": {"on_each_member's_sign": {"agree": 4, "disagree": 0}, "on_each_pair's_order": {"agree": 4, "disagree": 0, "too_close_to_tell": 2}, "mean_difference": 2.5, "mean_absolute_difference_as_percent_of_the_mean_size": 3.0, "mean_absolute_difference_in_changes_between_members_as_percent_of_their_mean_size": 21.5}, "HSE06 against r²SCAN+rVV10": {"on_each_member's_sign": {"agree": 4, "disagree": 0}, "on_each_pair's_order": {"agree": 6, "disagree": 0}, "mean_difference": -3.35, "mean_absolute_difference_as_percent_of_the_mean_size": 4.0, "mean_absolute_difference_in_changes_between_members_as_percent_of_their_mean_size": 4.5}}}, {"quantity": "the polarisation that reverses by the layered hexagonal structure, in μC/cm²", "methods_and_checks": ["DFT, from structures that the learned potential PET-MAD proposed. Each semilocal functional has its own relaxations, and any other method is a single point on those of r²SCAN+rVV10. The nearest checks against measurements follow, for r²SCAN+rVV10. The polarisation, against the remanent one of AlScN, AlBN, AlYN, AlGdN, GaScN and ZnMgO films: 7% off on 15 values (mark 10%); the changes are 37% off; 6 of 6 go the right way. This met our marks."], "members": [{"member": "n = 0 (Al48N48)", "r²SCAN+rVV10": 135.0, "r²SCAN": 134.7, "PBEsol": 133.8, "LDA": 136.0}, {"member": "n = 4 (Al44B4N48)", "r²SCAN+rVV10": 139.2, "r²SCAN": 138.9, "PBEsol": 138.0, "LDA": 140.3}, {"member": "n = 8 (Al40B8N48)", "r²SCAN+rVV10": 141.1, "r²SCAN": 140.9, "PBEsol": 140.1, "LDA": 142.5}, {"member": "n = 12 (Al36B12N48)", "r²SCAN+rVV10": 144.7, "r²SCAN": 144.3, "PBEsol": 143.8, "LDA": 147.3}], "agreement": {"margin": 0.3, "all methods": {"on_each_member's_sign": {"agree": 4, "disagree": 0}, "on_each_pair's_order": {"agree": 6, "disagree": 0}}, "r²SCAN against r²SCAN+rVV10": {"on_each_member's_sign": {"agree": 4, "disagree": 0}, "on_each_pair's_order": {"agree": 6, "disagree": 0}, "mean_difference": -0.3, "mean_absolute_difference_as_percent_of_the_mean_size": 0.2, "mean_absolute_difference_in_changes_between_members_as_percent_of_their_mean_size": 1.9}, "PBEsol against r²SCAN+rVV10": {"on_each_member's_sign": {"agree": 4, "disagree": 0}, "on_each_pair's_order": {"agree": 6, "disagree": 0}, "mean_difference": -1.07, "mean_absolute_difference_as_percent_of_the_mean_size": 0.8, "mean_absolute_difference_in_changes_between_members_as_percent_of_their_mean_size": 3.5}, "LDA against r²SCAN+rVV10": {"on_each_member's_sign": {"agree": 4, "disagree": 0}, "on_each_pair's_order": {"agree": 6, "disagree": 0}, "mean_difference": 1.53, "mean_absolute_difference_as_percent_of_the_mean_size": 1.1, "mean_absolute_difference_in_changes_between_members_as_percent_of_their_mean_size": 16.5}}}]}